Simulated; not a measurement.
{"formula": "DySe2", "space_group": "P4/nmm", "property": "Seebeck coefficient against doping and temperature", "of": {"carriers": "electrons"}, "method": {"name": "Boltzmann equation at a constant relaxation time, on r²SCAN's bands with spin–orbit coupling", "program": "VASP 6.6.1 and BoltzTraP2 26.3.1", "known_error": "In our tests on six undoped semimetals at 300 K, it had the wrong sign in four, and missed the measured coefficients by 9 to 177 μV/K. In later tests with our DFT code on ScAs and WSi₂, whose bands overlap by over 1 eV, it had the right signs, and missed their small coefficients by up to 7 μV/K. Our only test on a doped crystal whose bands overlap by over 0.1 eV in r²SCAN was Cu₃SbSe₄, which is really a semiconductor, and there it missed measured coefficients by up to 340 μV/K."}, "notes": ["The bands are VASP's, with its own PAW files, since our DFT code can't give spin–orbit coupling with the PAW files that we made to hold 4f in the core. So their gap without the coupling can differ from the ground state's.", "Each mass is that of one parabolic band with as many electrons and the same conductivity or Seebeck coefficient. Those are of the electrons alone, and count the undoped crystal's own among them. The Seebeck mass is null where no such band was found.", "While one sign of carrier conducts, the coefficient depends on how the relaxation time changes with energy, and not on its length. The second set of values has scattering in proportion to the density of states, which in doped crystals missed measurements by more, nearly always falling short, and sometimes had the wrong sign. Among undoped semimetals it had the measured sign in CoSi, NbP, NbAs, TaAs and ScAs, but on r²SCAN's bands not in Fe₂VAl.", "Doping only moves the Fermi level in the static crystal's bands, which is crude at 10²¹ per cm³. Phonon drag and polarons are left out, and whether the crystal can be so doped or so heated isn't calculated.", "The remaining notes are on the crystal's structure and ground state.", "A real form can lie above another if it is made at high pressure or temperature. DFT can also misrank two forms, as r²SCAN puts rutile above anatase, and hcp Co above bcc.", "Dy is calculated as trivalent, with its 4f electrons held in the core, so their moment and levels are left out. Its PAW file is pslibrary's, regenerated with an added f projector that was set by agreement with VASP."], "caution": "Some of these results are doubtful; see the notes after them.", "structure": {"origin_choice": 2, "cell": {"a": 4.06, "c": 8.275}, "sites": [["Dy", "2c", 0.25, 0.25, 0.2731], ["Se", "2a", 0.75, 0.25, 0], ["Se", "2c", 0.25, 0.25, 0.6306]], "relaxed_in": "r²SCAN", "starting_structure": "a calculated one from the Materials Project"}, "values": {"net_doping_per_cm3": [1e+18, 1e+19, 1e+20, 1e+21], "seebeck_coefficient_microvolt_per_K": {"300 K": [0, 0, 0, 1], "600 K": [1, 1, 1, 2], "900 K": [1, 1, 2, 3]}, "seebeck_coefficient_with_scattering_by_density_of_states_microvolt_per_K": {"300 K": [1, 1, 2, 7], "600 K": [4, 4, 5, 12], "900 K": [7, 7, 8, 15]}, "seebeck_coefficient_by_axis_microvolt_per_K": {"a": {"300 K": [0, 0, 0, 1], "600 K": [1, 1, 1, 3], "900 K": [1, 1, 2, 4]}, "c": {"300 K": [4, 4, 2, -33], "600 K": [-7, -7, -12, -58], "900 K": [-23, -24, -30, -75]}}, "conductivity_over_relaxation_time_1e18_per_ohm_m_s": {"300 K": [590, 590, 590, 580], "600 K": [590, 590, 590, 580], "900 K": [590, 580, 580, 570]}, "conductivity_over_relaxation_time_by_axis_1e18_per_ohm_m_s": {"a": {"300 K": [880, 880, 880, 860], "600 K": [880, 880, 880, 860], "900 K": [880, 880, 880, 860]}, "c": {"300 K": [2.4, 2.4, 2.4, 3.5], "600 K": [2.6, 2.6, 2.6, 3.8], "900 K": [2.9, 2.9, 2.9, 4.2]}}, "undoped_seebeck_coefficient_microvolt_per_K": {"300 K": 0, "600 K": 1, "900 K": 1}, "undoped_seebeck_coefficient_with_scattering_by_density_of_states_microvolt_per_K": {"300 K": 1, "600 K": 4, "900 K": 7}, "undoped_seebeck_coefficient_by_axis_microvolt_per_K": {"a": {"300 K": 0, "600 K": 1, "900 K": 1}, "c": {"300 K": 4, "600 K": -7, "900 K": -23}}, "undoped_conductivity_over_relaxation_time_1e18_per_ohm_m_s": {"300 K": 590, "600 K": 590, "900 K": 590}, "undoped_conductivity_over_relaxation_time_by_axis_1e18_per_ohm_m_s": {"a": {"300 K": 880, "600 K": 880, "900 K": 880}, "c": {"300 K": 2.4, "600 K": 2.6, "900 K": 2.9}}, "undoped_carriers_of_each_sign_per_cm3": {"300 K": 3.8e+21, "600 K": 3.8e+21, "900 K": 3.8e+21}, "fermi_level_above_the_conduction_band_bottom_eV": {"300 K": [2.28, 2.29, 2.3, 2.45], "600 K": [2.28, 2.28, 2.3, 2.45], "900 K": [2.28, 2.28, 2.3, 2.44]}, "conductivity_mass_in_electron_masses": {"300 K": [0.35, 0.35, 0.35, 0.37], "600 K": [0.35, 0.35, 0.35, 0.38], "900 K": [0.35, 0.35, 0.35, 0.38]}, "seebeck_mass_in_electron_masses": {"300 K": [null, null, null, null], "600 K": [0.25, 0.25, 0.24, 0.19], "900 K": [0.24, 0.24, 0.24, 0.2]}, "highest_power_factor_over_relaxation_time_1e10_W_per_m_K2_s": {"300 K": 0.0071}, "doping_at_that_power_factor_per_cm3": {"300 K": 4e+19}, "seebeck_coefficient_at_that_power_factor_microvolt_per_K": {"300 K": 0}, "overlap_of_these_bands_eV": 4.72}, "ground_state": {"method": "r²SCAN", "program": "our DFT code", "energy_above_hull_meV_per_atom": 34, "magnetic_order_without_4f_moments": "none"}, "notes_on_the_results": {"notes": ["The undoped crystal's own electrons and holes change the coefficient by 10 μV/K or more up to 10²¹ per cm³ at 300 K, up to 10²¹ at 600 K and up to 10²¹ at 900 K, and the second set's often at heavier doping and lower temperature too. Those values, of which some even have their sign reversed, hang on the overlap, and on giving electrons and holes the same relaxation time. r²SCAN can close a real gap.", "The bands have an overlap of 4.72 eV, against an overlap of 4.75 eV without spin–orbit coupling. A narrow gap or an overlap can change much with the method, and these results with it. The 4f electrons of Dy are held in the core. That leaves out their moments, which would scatter the carriers, and their levels, which may lie in the gap and trap them.", "Within 0.3 eV of their bottom, the conduction bands have minima at X (2 valleys). Valleys with a barrier of under 15 meV between them count as one.", "BoltzTraP2 interpolated the bands from 736 k-points that symmetry leaves distinct, and misses further points in and around the overlap by about 10 meV.", "If the real crystal has a gap, even HSE06 may leave it too narrow or closed, since the structure was relaxed without one, which can move the bonds that set it.", "The undoped values hang on the overlap, and the coefficient above all on the assumption that electrons and holes have the same relaxation time.", "The values without an axis are for grains of all orientations side by side. It can conduct under 5% as well along c as it does at best, so the coefficient there is of little use, and a few carriers of the other sign can set it.", "The highest power factor is sought among the dopings of 10¹⁷ to 10²¹ per cm³ that give the coefficient the carriers' own sign, and leave the Fermi level within 0.5 eV of the overlap. At 600 and 900 K there is no such doping. At 300 K its coefficient is under 100 μV/K in size, so the carriers' own conduction of heat would leave a poor thermoelectric.", "The remaining notes are on the crystal's structure and ground state.", "Another structure of this formula, one built by analogy with a form of PmSe₂, in space group P2_1/c, lies 18 meV per atom below the crystal."]}, "run_times": {"this_property": ["VASP, r²SCAN single point, 2 runs (6 atoms): 24 s (75 k-points, light settings) and 52 s (384 k-points) on 4 vCPUs (Intel Xeon).", "VASP, r²SCAN single point with band energies (6 atoms, 384 k-points, bands at 108 k-points): 3.2 min on 4 vCPUs (AMD EPYC).", "VASP, r²SCAN+SOC single point with band energies, 4 runs (6 atoms, 384 k-points): from 7.4 min (bands at 40 k-points) to 18 min (bands at 248 k-points) on 16 vCPUs, summing to 56 min.", "BoltzTraP2, band interpolation and Boltzmann transport (6 atoms, 15 bands, 736 irreducible k-points): 26 s on 4 vCPUs (Intel Xeon).", "BoltzTraP2, band interpolation and search for valleys (6 atoms, 15 bands, 736 irreducible k-points): 18 s on 4 vCPUs (Intel Xeon).", "Together these used 15 vCPU-hours."]}}